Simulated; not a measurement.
{"formula": "Cd2UO5", "space_group": "C2/c", "property": "large polarons", "method": {"name": "r²SCAN, by Fröhlich's model and Feynman's solution of it, from the band masses, the Born charges and the vibrations at Γ", "program": "dft", "known_error": "In our tests on six simple semiconductors and halides, the electrons' coupling lay within 20% of the value that follows from measurements in five (listed by Devreese, arXiv:cond-mat/0004497) and was half of it in CuCl (whose measured phonon we took from memory), and holes, edges of d or f bands and compounds of Pb, Bi or Po weren't tested."}, "notes": ["Spin–orbit coupling is left out. Where an edge is made of the levels of U, other than s levels, it can change that carrier's mass severalfold, and the other values change with the mass.", "Masses are in electron masses, at the polar phonons' energy from each band edge, and α is the Fröhlich coupling. The model leaves out short-range forces, which can trap a carrier whatever its α.", "Here k is in the reciprocal vectors of the cell that is given.", "The remaining notes are on the crystal's structure and ground state.", "Where empty 5f levels set the gap, that in r²SCAN can be far narrower than a hybrid functional's, and we haven't tested it against measurement.", "With spin–orbit coupling a gap in r²SCAN is usually too narrow, so it needn't be nearer the real one than the gap without."], "caution": "Some of these results are doubtful; see the notes after them.", "values": {"electron_frohlich_coupling": null, "electron_polaron_binding_meV": null, "electron_polaron_mass_m_e": null, "hole_frohlich_coupling": 4.45, "hole_polaron_binding_meV": 248, "hole_polaron_mass_m_e": 10, "mean_longitudinal_polar_phonon_meV": 53}, "structure": {"cell": {"a": 11.642, "b": 5.368, "c": 8.045, "beta": 111.25}, "sites": [["Cd", "8f", 0.1503, 0.4813, 0.2776], ["U", "4a", 0, 0, 0], ["O", "4e", 0, 0.1943, 0.25], ["O", "8f", 0.0906, 0.2954, 0.9681], ["O", "8f", 0.1656, 0.1723, 0.6377]], "relaxed_in": "r²SCAN", "starting_structure": "a calculated one from the Materials Project"}, "ground_state": {"method": "r²SCAN", "program": "dft", "energy_above_hull_meV_per_atom": 22, "magnetic_order": "none"}, "notes_on_the_results": {"notes": ["Those differ slightly, which adds to the error of any difference between the runs, and can by itself fail a check.", "ε∞ is 4.48 and ε₀ is 14.4, and 1/ε∞ − 1/ε₀, as a mean over directions, is 0.153. The longitudinal polar modes that screen most lie between 21 and 90 meV. One mean stands for them only roughly.", "Electrons, at the zone-boundary point k = (0.5, 0.5, 0): by our interpolation, one of their bands is flat, or curves the other way, in some direction, so no mass is given, and the model isn't applied.", "Holes, at the zone-boundary point k = (0.5, 0.5, 0): the conductivity mass is 2.7, and α uses ⟨√m⟩² = 2.9. Summed over the polar modes, α is 4.45, and with a mean phonon of 52 meV the length √(ħ/2mω) is 5.1 Å. The polaron is bound by 248 meV, and its mass is 10. With the band's anisotropy, the coupling adds to the polaron's mass, to first order, as α = 5.25 would in a round band. By direction and band, the masses run from about 1.2 to 9.1 or more, so one mass stands for them only roughly. So heavy a carrier, with so short a length, may really be a small polaron, which this model doesn't describe. The band is no ellipsoid, and by a rough estimate its warping could change the polaron's mass by a tenth to a fifth.", "Each band within 0.12 eV of an edge is calculated out to 0.4 Å⁻¹ from it, and interpolated smoothly between the calculated directions. The conductivity mass is from the carriers' mean squared speed in those bands, by Boltzmann's weights. Their kT is set to two fifths of the phonons' energy, so that a parabolic band's current would be carried at that energy.", "For the coupling and the range of masses, a band is taken as a parabola in each direction, which understates α and the polaron's mass where it flattens further out. Where it doesn't reach the phonons' energy, the parabola is fitted where it comes nearest to that, and is rough. In the coupling, a split-off band counts by its Boltzmann factor at 300 K, or is left out if it's over 0.04 eV away and flat in some direction. A polaron's mass is the conductivity mass times the factor that Feynman's whole solution gives for the ellipsoid that best fits its band."]}, "run_times": {"this_property": ["r²SCAN DFPT Γ-point phonons, permittivity and Born charges with their ground state (16 atoms, 72 k-points, 288-point k-mesh for the field's response in a reduced basis): 12 min on 16 vCPUs (AMD EPYC).", "r²SCAN single point with band energies (16 atoms, 45 k-points, bands at 189 k-points): 16 s on 16 vCPUs (AMD EPYC).", "r²SCAN single point with band energies (16 atoms, 45 k-points, bands at 190 k-points): 2.4 min on 4 vCPUs (Intel Xeon).", "Together these used 3.4 vCPU-hours."]}}